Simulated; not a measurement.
{"step": "Al(hfac)I2* → AlI2* + hfac*", "abbreviations": {"hfac": "hexafluoroacetylacetonate, C5HO2F6"}, "face": "θ-CuAl₂(001)", "about": "Part of a network of reactions for the thermal atomic layer deposition of CuAl2 on itself. The slab was cut from the crystal at rev-vdW-DF2's lattice (a = 6.044, c = 4.870 Å), and is 7.1 Å thick, with its lowest 55% of atoms held and Al outermost. In rev-vdW-DF2 it had the lowest surface energy of 29 endings of 9 low-index faces that aren't polar, each in its smallest cell, at chemical potentials midway between those of the film's equilibria with its two neighbouring solids. In rev-vdW-DF2's tests of this slab with Cl, CO and an adatom, a finer k-mesh than the energies' moved an energy of adsorption by up to 0.07 eV (5.8%), a wider cell (where the site was the same) by 0.02 eV (1.8%), and more held layers by 0.10 eV (8.0%), where the percentages are of those energies' mean size. The film is taken to be this form of the crystal, though it may grow in another, or be amorphous.", "method": "Plane-wave PAW DFT in our DFT code. rev-vdW-DF2 made the structures and vibrations, from starts that learned potentials proposed, and r²SCAN+rVV10, optB88-vdW and RPBE are single points on those structures. optB88-vdW is close kin to rev-vdW-DF2, so their agreement shows little, and RPBE has no dispersion, so it binds large fragments too weakly. A star marks what is adsorbed. Each fragment is alone in its cell on a clean face, where a film that grows is crowded and rough. Energies are electronic, with no zero-point energy unless they say so. The slab is Al80Cu30, with its lowest 60 atoms held, in a cell of 1.83 nm² by 25 Å, with a dipole correction. Its k-mesh is 2×2 shifted for structures and 3×3 for energies, which are extrapolated from a Gaussian smearing of 0.2 eV. Each energy had a search for lower electronic states. rev-vdW-DF2's also tested for a magnet, and the other methods have spin only where it found one. Wavenumbers are with the slab held still, so by the reduced mass the stretch of a bond to one of its atoms is too low, by up to about half where that atom is much the lighter. Reactants and products are each at their lowest found, and apart, from runs that aren't among those timed here. Free molecules and solids were relaxed in rev-vdW-DF2 too, in cells and meshes of their own, and each method has one cutoff for them and the slab. Atoms count as bonded within 1.22 times the sum of their covalent radii plus 0.1 Å, and hollows of different stacking aren't told apart.", "search": "The learned potential PET-MAD began 32 scans, and refined the lowest, which it also tried at 24 other places. Another learned potential climbed from 32 copies of the lowest tops. DFT tried 4 of the lowest paths, and a lower one may exist. Moves between sites and conformers are taken to be faster than the step. One calculator jumped between all these structures, which is the likely cause of any warning on its trajectory's energy.", "known_errors": ["Against 15 barriers of small molecules on Ru, Rh, Ir and NiAl, derived from measurements (three are those of functionals that match molecular beams, one of them RPBE), the mean absolute error was 0.41 eV (46% of the mean size) in rev-vdW-DF2, 0.50 (55%) in r²SCAN+rVV10, 0.35 (39%) in optB88-vdW and 0.16 (18%) in RPBE. On average rev-vdW-DF2 put the 7 from the gas 0.56 eV (77%) too low, the 5 splittings on the surface 0.29 eV (31%) too low and the 3 recombinations 0.28 eV (22%) too high. In rev-vdW-DF2, 29 differences between them of over 0.2 eV (0.87 on average) were 58% off, and 86% had the right sign. So rev-vdW-DF2 missed our pass mark (0.2 eV and 25%, with differences under 50% off and 85% right in sign). RPBE met it. Trends between faces are barely tested. No measured case had a halogen, a precursor or a large ligand, or was on Mo or a silicide.", "In all 26 whole reactions that were checked against tabulated enthalpies (of metal halides, carbonyls and RuO₄), all four methods put the way from the gaseous precursor to the film too far uphill, by a mean 1.6 to 1.9 eV a molecule (47% to 57% of the mean size). Their spread doesn't show this error, and how it's shared among the steps is unknown.", "A random 162 steps were searched again on PET-MAD alone, about three times as hard and from another seed. In rev-vdW-DF2 its top was over 0.1 eV lower (about 14% of a typical barrier) in 24, and that much higher in 11. Only 10 of the lower ones were converged saddles that lead to the products, and those were at most 0.5 eV lower.", "As a test of the program alone, VASP made r²SCAN+rVV10 single points on the same structures for 1099 steps of smaller fragments without spin. Its barriers differed from our DFT code's by a mean 0.004 eV (0.6% of their mean size), and by at most 0.03."], "outcome": "The top is a saddle that was converged on DFT's forces, with a negative curvature along its mode. DFT relaxations from its two sides gave the structures before and after it. Those could stop at 0.05 eV/Å, so either may be a shelf and no true minimum.", "top_above_the_reactants_eV": {"rev-vdW-DF2": 0.7, "r²SCAN+rVV10": 0.83, "optB88-vdW": 0.67, "RPBE": 0.58, "range": "0.25 eV, 36% of their mean size (0.16 eV without RPBE)"}, "top_above_the_free_molecule_eV": {"rev-vdW-DF2": -2.3, "r²SCAN+rVV10": -2.26, "optB88-vdW": -2.58, "RPBE": -0.46, "range": "2.12 eV, 112% of their mean size (0.32 eV without RPBE)", "signs": "agree"}, "reaction_energy_eV": {"rev-vdW-DF2": -0.16, "r²SCAN+rVV10": 0.0, "optB88-vdW": -0.26, "RPBE": -0.18, "range": "0.26 eV, 173% of their mean size (0.26 eV without RPBE)", "signs": "too near zero to tell"}, "rates": {"about": "By transition-state theory, at kT/h over the highest in free energy of the top and the two sides, with no tunnelling, diffusion or count of equivalent paths. Where two fragments meet, a constant is per site, and is to be multiplied by both coverages. The adsorbate's atoms vibrate harmonically on a rigid slab, with imaginary modes and those under 50 cm⁻¹ raised to that, which understates the entropy of what is loosely bound.", "°C": [200, 300, 400], "forward": {"rev-vdW-DF2_zero_point_change_to_the_top_eV": -0.02, "rev-vdW-DF2_prefactor_over_the_top_at_300_°C_per_s": "6.6e+12", "log10_rate_constant_per_s": {"rev-vdW-DF2": [5.6, 6.9, 7.8], "r²SCAN+rVV10": [4.2, 5.7, 6.8], "optB88-vdW": [5.9, 7.1, 8.0], "RPBE": [6.9, 8.0, 8.7], "range": [2.7, 2.3, 1.9], "range_without_RPBE": [1.7, 1.4, 1.2]}}, "backward": {"rev-vdW-DF2_zero_point_change_to_the_top_eV": 0.03, "rev-vdW-DF2_prefactor_over_the_top_at_300_°C_per_s": "1.1e+13", "log10_rate_constant_per_s": {"rev-vdW-DF2": [3.5, 5.2, 6.4], "r²SCAN+rVV10": [3.9, 5.5, 6.6], "optB88-vdW": [2.8, 4.6, 5.9], "RPBE": [4.7, 6.2, 7.2], "range": [1.9, 1.6, 1.3], "range_without_RPBE": [1.1, 0.9, 0.7]}}, "from_the_gas": {"about": "Of an ideal gas that is trapped at every collision, and then either leaves or takes this step, on 15 sites a nm².", "collisions_per_site_and_s_at_10_Pa": [3700.0, 3300.0, 3100.0], "log10_chance_per_collision": {"rev-vdW-DF2": [0.0, 0.0, 0.0], "r²SCAN+rVV10": [0.0, 0.0, 0.0], "optB88-vdW": [0.0, 0.0, 0.0], "RPBE": [-1.4, -2.2, -2.7], "range": [1.4, 2.2, 2.7], "range_without_RPBE": [0.0, 0.0, 0.0]}}}, "in_rev-vdW-DF2": {"apart": {"Al(hfac)I2*": "Al to 2 Al; I to 1 Al; O to 1 Al (×2); C to 1 Al", "AlI2*": "Al to 2 Al; I to 1 Al (×2)", "hfac*": "O to 2 Al (×2); C to 1 Al (×2); C to 2 Al"}, "along_the_path": {"before": {"eV_against_the_top_on_the_structures_mesh": -0.45, "parting_Al1–O4_Å": 1.93, "bonded": "Al to 2 Al; I to 1 Al; O to 1 Al; C to 1 Al; O to 2 Al"}, "top": {"eV_against_the_top_on_the_structures_mesh": 0.0, "parting_Al1–O4_Å": 3.25, "bonded": "Al to 1 Al; I to 1 Al; O to 1 Al; C to 1 Al; O to 2 Al"}, "after": {"eV_against_the_top_on_the_structures_mesh": -0.47, "parting_Al1–O4_Å": 5.17, "bonded": "Al to 2 Al; I to 1 Al (×2); O to 1 Al; C to 1 Al; O to 2 Al"}}, "at_the_top": {"bonds_to_the_slab_Å": {"Al1–Al(s)": [2.53], "I3–Al(s)": [2.83], "O4–Al(s)": [1.81], "C8–Al(s)": [2.1], "O9–Al(s)": [1.86, 1.96]}, "own_bonds_Å": {"Al1–I2": 2.51, "Al1–I3": 2.68, "O4–C5": 1.35, "C5–C6": 1.35, "C6–C8": 1.49, "C8–O9": 1.49, "C8–C10": 1.53, "C10–F11": 1.37, "C10–F12": 1.36, "C10–F13": 1.35, "C5–C14": 1.51, "C14–F15": 1.35, "C14–F16": 1.35, "C14–F17": 1.38}, "bader_charge_e": -3.2, "bader_charges_e": {"Al1": 0.86, "I2": -0.69, "I3": -0.71, "O4": -1.34, "C5": 0.58, "C6": -0.04, "C8": -0.09, "O9": -1.42, "C10": 1.69, "F11": -0.67, "F12": -0.64, "F13": -0.63, "C14": 1.71, "F15": -0.63, "F16": -0.62, "F17": -0.64}, "work_function_eV": {"clean": 4.06, "with_it": 4.71}, "largest_move_of_a_slab_atom_Å": 0.49, "wavenumbers_cm-1": "15i 21 24 26 41 43 44 58 64 66 74 85 103 118 142 165 195 230 251 256 285 326 363 366 376 445 466 484 506 519 560 590 622 657 686 727 763 809 838 921 986 1027 1069 1074 1103 1129 1166 1255 1321 1630 3101", "structure_Å": "Al1 0.00 0.00 2.59; I2 -1.22 0.60 4.70; I3 1.64 -2.07 3.01; O4 2.68 1.76 2.03; C5 2.88 2.84 2.80; C6 2.15 3.97 2.78; H7 2.44 4.79 3.45; C8 0.95 4.22 1.95; O9 0.46 2.99 1.28; C10 -0.15 4.72 2.90; F11 -1.40 4.62 2.34; F12 0.06 6.02 3.22; F13 -0.22 4.03 4.06; C14 4.09 2.70 3.70; F15 4.24 3.74 4.55; F16 4.03 1.56 4.43; F17 5.25 2.62 2.95; Al(s) -0.42 -0.02 0.09; Al(s) 1.91 -2.27 0.19; Al(s) 1.94 2.06 0.40; Al(s) 1.40 5.42 0.29; Al(s) -0.86 3.18 -0.03"}}, "notes": ["Whatever has over nine atoms other than H is in a wider cell than the rest. Each energy is taken against its own cell's clean slab.", "No barrier was sought between the gas and its adsorbed state."], "notes_on_the_results": {"doubts": ["hfac* moves an atom of the slab by 0.89 Å, so it doesn't simply lie on the face as that was cut."]}, "run_times": ["a search for a fragment's poses with the learned potential PET-MAD (127 atoms): 1,474 s on 16 vCPUs (AMD EPYC).", "a search for a step's saddles with the learned potential PET-MAD (127 atoms): 2,551 s on 16 vCPUs (AMD EPYC).", "rev-vdW-DF2 search for a saddle and its ends in our DFT code, with the learned potential PET-MAD choosing the steps, 2 runs (127 atoms): 1,202 to 1,910 s each on 16 vCPUs (AMD EPYC).", "rev-vdW-DF2 relaxation of a slab in our DFT code (110 atoms): 31 s on 16 vCPUs (AMD EPYC).", "rev-vdW-DF2 single point on a slab in our DFT code, with a search for lower electronic states, 3 runs (110 to 127 atoms): 31 to 437 s each on 16 vCPUs (AMD EPYC).", "r²SCAN+rVV10 single point on a slab in our DFT code, with a search for lower electronic states, 2 runs (110 to 127 atoms): 165 to 374 s each on 16 vCPUs (AMD EPYC).", "optB88-vdW single point on a slab in our DFT code, with a search for lower electronic states, 2 runs (110 to 127 atoms): 66 to 105 s each on 16 vCPUs (AMD EPYC).", "RPBE single point on a slab in our DFT code, with a search for lower electronic states, 2 runs (110 to 127 atoms): 41 to 59 s each on 16 vCPUs (AMD EPYC).", "searches for saddles and their ends with a learned potential, and not DFT (127 atoms): 13 s on one shared H100.", "rev-vdW-DF2 force constants of an adsorbate by finite differences in our DFT code, 3 runs (127 atoms): 1,040 to 1,050 s each on 16 vCPUs (AMD EPYC)."]}